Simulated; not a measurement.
{"material": "amorphous SiO₂/largely crystalline HfO₂ with an oxide layer of 75% Nd and 25% Dy", "family": "dipole layers between amorphous silica and largely crystalline hafnia", "design": {"dopant": "Dy", "codopant": "Nd", "share": 75}, "added_cations_1e14_per_cm2": {"Dy": 1.81, "Nd": 5.44}, "method": "Learned potentials made this structure. NEP89 quenched the two films, and PET-MAD relaxed them, and then, with every mass set to 25 u, melted the middle of the stack at 5000 K, held it at 3200 K for 4.5 ps, cooled it to 1400 K in 9 ps and then to 100 K, and relaxed it. r²SCAN in our DFT code at 500 eV (PAW, Γ point, dipole correction) then relaxed it for up to 12 steps, towards 0.12 eV/Å. Atoms tagged 0 stayed where the potentials put them, and those tagged 2 moved as one body. The undoped stacks' and crystalline oxides' values were calculated beforehand in our DFT code, with the same PAW files. A threshold shift is the vacuum step of a blank, which is the same stack with a layer of HfO₂, less this stack's. The learned potential is poor for open 4f shells, so it melted Y in place of Dy, and only the DFT relaxation tells the two apart. There Dy is trivalent, with its 4f electrons held in the core, so their levels are left out of the gap. The learned potential is poor for open 4f shells, so it melted La in place of Nd, and only the DFT relaxation tells the two apart. There Nd is trivalent, with its 4f electrons held in the core, so their levels are left out of the gap.", "check_against_measurements": "This method missed its check: for six elements, differences between mean shifts were 0.32 V off, where 0.25 was allowed and predicting no change gives 0.44. That supports a large change's direction, and not its size. The other quantities are unchecked. Measured with Dy alone, in other stacks: about −0.25 V from a 1 nm cap, of which an unknown share reached the interface (Van Elshocht et al., Journal of Vacuum Science and Technology B 27, 209, 2009). No measured shift was compared for Nd.", "limits": "There is no silicon channel, gate metal or fixed charge, and the layer was put at the interface by hand. The potentials have no explicit long-range electrostatics. PET-MAD's energies favour large dipoles more than r²SCAN's do, so it probably exaggerates differences between layers. The slab's free faces can set its gap. The melt's height is fixed by an assumed volume for each oxide, which the added thickness mostly repeats.", "note": "This is one small glass. Its step scatters from glass to glass by 0.6 to 1.2 V, depending on the layer, so only the mean of many is a prediction. A state's shares are as our DFT code divides it among the atoms, and another division would give other shares.", "caution": "Some of these results are doubtful; see the notes after them.", "zero_of_the_shifts": "The blank only adds HfO₂ to HfO₂, which should shift nothing, yet its vacuum step lies 0.26 ± 0.05 V from that of the stack with no layer, for an unknown cause. So the zero of these shifts is unsure by about that much, and those from the blank were mostly more negative than the measured ones.", "threshold_shift_of_all_cells_V": {"mean": -0.584, "standard_error": 0.072, "cells": 128, "mean_from_the_stack_with_no_layer": -0.319}, "r2SCAN": {"vacuum_step_hafnia_less_silica_eV": -1.318, "slab_gap_eV": 4.053, "highest_filled_state_shares": {"Si": 0.01, "O": 0.94, "Hf": 0.01, "Nd": 0.03, "Dy": 0.01}, "lowest_empty_state_shares": {"Si": 0.0, "O": 0.39, "Hf": 0.61, "Nd": 0.0, "Dy": 0.0}, "threshold_shift_V": -0.477, "largest_force_left_eV_per_angstrom": 0.116, "dopants": {"Dy": {"effective_coordination_number": 4.91, "oxygen_bond_angstrom": 2.225, "share_of_its_oxygens_on_Si": 0.4, "share_of_its_oxygens_on_Hf": 0.6}, "Nd": {"effective_coordination_number": 4.91, "oxygen_bond_angstrom": 2.371, "share_of_its_oxygens_on_Si": 0.5, "share_of_its_oxygens_on_Hf": 0.46}}, "Si_O_Si_bridges": 42, "oxygens_on_one_Si": 12, "O_O_bonds": 0}, "structure_from_the_learned_potentials": {"cell_angstrom": [10.5, 10.5, 29.0], "elements": "Si O O Si O O Si O O O O O O O O O O O Si Si O Si O O O O Si Si O O Si O O Si Si O Si O Si Si O O O O Si Si O O O O O O O Si Si O O O Si Si Si O O Si O O O Si O O O Si O O O O Hf O O O O Hf O O O O Hf O O O O O O Hf O Hf O O Hf O O O O Hf Hf Hf Hf Hf O Hf Hf Hf Hf O Hf Hf Hf O Hf O O O O Hf O Hf O O O O O O O O O O Hf O O Hf O Hf O O O O Nd Nd Dy O O O O Nd O Dy O O Nd O O Nd Nd O", "tags": "00100110100011011001000010011011101100100111100001101101110010010111010111121121111211222212122221221222112121112122112211122111221212221122211211111111111111111111", "positions_angstrom": [[9.808, 4.388, 5.932], [6.827, 3.411, 7.726], [10.496, 5.642, 9.889], [0.954, 9.727, 6.379], [6.502, 7.398, 5.383], [4.987, 6.698, 9.758], [3.017, 4.495, 9.082], [2.878, 5.903, 8.288], [8.632, 7.48, 9.732], [0.759, 0.532, 5.393], [5.803, 4.938, 5.935], [9.678, 7.114, 7.387], [5.293, 5.71, 12.397], [3.166, 1.788, 11.645], [9.866, 4.404, 7.546], [3.091, 8.31, 9.247], [0.058, 3.172, 12.237], [4.779, 7.23, 7.22], [6.358, 0.833, 6.367], [10.015, 2.233, 11.031], [8.28, 4.0, 5.537], [10.03, 7.358, 5.824], [0.396, 3.266, 5.439], [7.738, 0.859, 7.266], [6.13, 4.398, 10.208], [0.888, 8.255, 5.698], [6.811, 3.658, 6.129], [10.027, 7.072, 10.497], [2.442, 9.858, 11.191], [4.859, 0.7, 7.083], [0.005, 4.285, 9.01], [2.639, 7.375, 11.896], [6.89, 10.201, 11.256], [3.263, 0.778, 7.518], [5.891, 3.285, 9.048], [3.518, 4.804, 10.64], [3.914, 7.117, 8.563], [10.159, 9.804, 7.401], [7.55, 0.892, 10.461], [6.037, 6.415, 6.578], [4.265, 3.652, 8.544], [0.51, 3.332, 19.002], [6.414, 1.886, 9.745], [1.574, 3.793, 9.044], [5.086, 5.481, 10.829], [0.844, 1.93, 6.244], [7.196, 6.24, 7.737], [6.655, 10.052, 5.386], [10.175, 5.834, 5.257], [0.761, 1.278, 10.593], [9.632, 3.192, 9.789], [2.39, 1.992, 6.807], [0.684, 8.151, 10.194], [2.341, 0.866, 10.594], [7.415, 8.677, 5.78], [9.886, 6.922, 12.1], [3.908, 2.82, 13.872], [3.053, 0.938, 9.128], [9.21, 0.554, 7.913], [8.287, 7.394, 8.155], [3.615, 1.355, 13.198], [6.299, 2.237, 5.522], [8.869, 8.301, 5.136], [2.233, 8.342, 10.66], [10.222, 1.77, 7.444], [8.52, 3.99, 13.931], [8.58, 1.652, 11.543], [9.992, 3.323, 13.785], [7.6, 8.695, 7.423], [8.775, 0.407, 9.446], [2.43, 9.941, 7.047], [9.838, 7.629, 13.617], [8.137, 3.101, 18.437], [5.913, 8.002, 19.29], [6.099, 5.558, 20.203], [6.116, 9.129, 23.853], [6.093, 4.335, 18.425], [2.46, 9.291, 16.076], [2.618, 9.132, 23.855], [2.123, 3.903, 16.756], [9.51, 10.401, 16.446], [9.509, 9.689, 18.315], [6.181, 4.265, 16.279], [4.363, 6.726, 21.85], [9.669, 5.679, 20.121], [5.561, 8.282, 14.795], [4.361, 2.728, 23.427], [9.615, 6.69, 23.812], [0.865, 9.451, 22.041], [2.615, 3.877, 23.864], [9.758, 4.591, 16.416], [6.112, 1.435, 23.797], [1.064, 0.603, 18.02], [2.615, 0.066, 22.321], [0.857, 1.48, 21.842], [6.117, 0.066, 22.324], [4.361, 1.476, 21.841], [0.664, 8.517, 18.147], [9.616, 0.07, 22.327], [9.616, 9.134, 23.859], [9.609, 0.608, 20.027], [4.366, 9.449, 22.036], [7.865, 1.479, 21.845], [4.367, 7.982, 23.431], [1.027, 1.568, 19.766], [7.627, 1.561, 19.77], [0.862, 2.728, 23.432], [2.557, 4.229, 18.685], [6.11, 3.877, 23.854], [0.795, 7.127, 19.678], [7.785, 7.14, 19.628], [9.54, 4.594, 18.368], [7.868, 7.982, 23.432], [4.284, 0.081, 18.069], [6.113, 5.317, 22.33], [2.614, 5.318, 22.337], [4.379, 6.844, 19.775], [8.272, 7.42, 14.054], [0.866, 7.984, 23.436], [9.613, 1.438, 23.802], [4.335, 2.987, 17.992], [2.807, 8.036, 19.336], [2.61, 0.218, 20.146], [9.615, 5.32, 22.338], [7.868, 6.728, 21.849], [1.019, 5.428, 15.908], [9.538, 8.221, 20.016], [6.069, 0.333, 20.246], [7.866, 4.202, 22.044], [7.869, 9.451, 22.039], [2.523, 5.615, 20.229], [2.615, 6.689, 23.808], [2.366, 0.601, 13.914], [2.611, 1.435, 23.792], [0.864, 4.204, 22.049], [6.118, 6.686, 23.802], [2.447, 9.631, 18.05], [2.756, 2.719, 19.975], [4.36, 4.199, 22.039], [7.863, 2.731, 23.431], [9.612, 3.879, 23.864], [4.395, 1.473, 19.591], [6.021, 2.824, 19.811], [0.861, 6.731, 21.854], [6.786, 0.446, 15.424], [0.77, 4.204, 14.289], [8.213, 1.951, 16.166], [3.49, 8.751, 14.023], [4.063, 3.731, 15.827], [0.937, 5.822, 18.07], [10.14, 9.212, 13.589], [4.751, 0.19, 13.259], [8.102, 8.32, 17.929], [6.172, 9.375, 17.111], [7.68, 0.479, 18.129], [0.611, 0.004, 15.043], [0.428, 6.899, 14.588], [7.738, 5.67, 18.244], [2.451, 5.014, 12.819], [9.975, 1.887, 14.541], [4.307, 5.502, 18.252], [7.014, 9.729, 13.496], [6.93, 5.62, 14.305], [3.024, 5.584, 14.902]]}, "structure_after_r2SCAN": {"cell_angstrom": [10.5, 10.5, 29.0], "elements": "Si O O Si O O Si O O O O O O O O O O O Si Si O Si O O O O Si Si O O Si O O Si Si O Si O Si Si O O O O Si Si O O O O O O O Si Si O O O Si Si Si O O Si O O O Si O O O Si O O O O Hf O O O O Hf O O O O Hf O O O O O O Hf O Hf O O Hf O O O O Hf Hf Hf Hf Hf O Hf Hf Hf Hf O Hf Hf Hf O Hf O O O O Hf O Hf O O O O O O O O O O Hf O O Hf O Hf O O O O Nd Nd Dy O O O O Nd O Dy O O Nd O O Nd Nd O", "tags": "00100110100011011001000010011011101100100111100001101101110010010111010111121121111211222212122221221222112121112122112211122111221212221122211211111111111111111111", "positions_angstrom": [[9.808, 4.388, 5.932], [6.827, 3.411, 7.726], [10.494, 5.698, 9.987], [0.954, 9.727, 6.379], [6.502, 7.398, 5.383], [4.966, 6.72, 9.77], [3.024, 4.501, 9.099], [2.878, 5.903, 8.288], [8.569, 7.499, 9.723], [0.759, 0.532, 5.393], [5.803, 4.938, 5.935], [9.678, 7.114, 7.387], [5.354, 5.8, 12.385], [2.911, 2.015, 11.452], [9.866, 4.404, 7.546], [3.1, 8.358, 9.17], [-0.055, 3.213, 12.178], [4.779, 7.23, 7.22], [6.358, 0.833, 6.367], [9.887, 2.263, 10.972], [8.28, 4.0, 5.537], [10.03, 7.358, 5.824], [0.396, 3.266, 5.439], [7.738, 0.859, 7.266], [6.108, 4.418, 10.202], [0.888, 8.255, 5.698], [6.811, 3.658, 6.129], [9.997, 7.203, 10.434], [2.322, 9.942, 11.1], [4.859, 0.7, 7.083], [-0.022, 4.348, 9.031], [2.466, 7.463, 11.739], [6.721, 10.228, 11.162], [3.263, 0.778, 7.518], [5.878, 3.306, 9.041], [3.507, 4.841, 10.656], [3.914, 7.117, 8.563], [10.159, 9.804, 7.401], [7.459, 0.889, 10.406], [6.037, 6.415, 6.578], [4.265, 3.652, 8.544], [-0.179, 3.994, 18.475], [6.344, 1.888, 9.69], [1.548, 3.848, 9.094], [5.08, 5.506, 10.851], [0.844, 1.93, 6.244], [7.196, 6.24, 7.737], [6.655, 10.052, 5.386], [10.175, 5.834, 5.257], [0.594, 1.296, 10.463], [9.545, 3.278, 9.761], [2.39, 1.992, 6.807], [0.63, 8.24, 9.957], [2.185, 0.953, 10.494], [7.415, 8.677, 5.78], [9.838, 7.286, 12.032], [3.215, 3.18, 13.686], [3.001, 0.963, 9.095], [9.21, 0.554, 7.913], [8.287, 7.394, 8.155], [3.147, 1.655, 13.055], [6.299, 2.237, 5.522], [8.869, 8.301, 5.136], [2.154, 8.444, 10.5], [10.222, 1.77, 7.444], [8.124, 3.976, 13.666], [8.445, 1.713, 11.47], [9.7, 3.617, 13.607], [7.6, 8.695, 7.423], [8.719, 0.39, 9.43], [2.43, 9.941, 7.047], [9.398, 8.237, 13.338], [7.533, 3.75, 17.945], [5.196, 8.695, 18.863], [5.416, 6.258, 19.761], [5.424, 9.853, 23.402], [5.436, 5.005, 17.99], [2.041, 9.743, 15.843], [1.926, 9.856, 23.404], [1.482, 4.595, 16.302], [8.857, 10.793, 16.008], [8.817, 10.277, 17.93], [5.606, 4.832, 15.906], [3.67, 7.451, 21.4], [8.986, 6.333, 19.644], [5.082, 8.833, 14.765], [3.669, 3.453, 22.976], [8.922, 7.414, 23.361], [0.172, 10.175, 21.591], [1.922, 4.601, 23.413], [9.017, 5.537, 15.884], [5.42, 2.16, 23.347], [0.4, 1.231, 17.574], [1.923, 0.79, 21.87], [0.164, 2.205, 21.391], [5.424, 0.791, 21.874], [3.668, 2.2, 21.39], [0.026, 9.173, 17.748], [8.924, 0.795, 21.877], [8.924, 9.858, 23.408], [8.943, 1.279, 19.623], [3.673, 10.173, 21.585], [7.173, 2.204, 21.394], [3.674, 8.707, 22.98], [0.328, 2.25, 19.292], [6.983, 2.252, 19.319], [0.17, 3.453, 22.981], [1.871, 4.902, 18.24], [5.417, 4.602, 23.404], [0.127, 7.786, 19.243], [7.071, 7.804, 19.184], [8.87, 5.302, 17.863], [7.175, 8.707, 22.981], [3.63, 0.802, 17.688], [5.42, 6.041, 21.88], [1.921, 6.042, 21.886], [3.7, 7.508, 19.323], [7.878, 7.826, 13.721], [0.173, 8.709, 22.986], [8.92, 2.162, 23.351], [3.648, 3.678, 17.588], [2.119, 8.721, 19.027], [1.923, 0.924, 19.716], [8.922, 6.044, 21.887], [7.176, 7.453, 21.399], [0.449, 6.153, 15.48], [8.847, 8.869, 19.586], [5.406, 1.054, 19.796], [7.173, 4.927, 21.594], [7.176, 10.176, 21.588], [1.837, 6.287, 19.779], [1.923, 7.414, 23.357], [1.857, 0.818, 13.58], [1.918, 2.16, 23.342], [0.172, 4.928, 21.599], [5.426, 7.411, 23.351], [1.829, 10.294, 17.744], [2.044, 3.408, 19.538], [3.668, 4.924, 21.588], [7.17, 3.455, 22.981], [8.92, 4.604, 23.413], [3.724, 2.2, 19.167], [5.385, 3.524, 19.363], [0.168, 7.456, 21.403], [6.288, 1.041, 15.076], [0.106, 4.955, 13.861], [7.813, 2.38, 15.8], [3.056, 9.083, 13.847], [3.476, 4.406, 15.442], [0.294, 6.484, 17.615], [9.408, 9.834, 13.175], [4.319, 0.543, 13.177], [7.38, 8.959, 17.523], [5.474, 10.104, 16.754], [7.098, 1.112, 17.729], [0.127, 0.261, 14.797], [0.042, 7.912, 14.471], [7.051, 6.326, 17.806], [1.963, 5.265, 12.467], [9.9, 2.393, 14.629], [3.639, 6.174, 17.784], [6.606, 10.037, 13.416], [6.897, 5.83, 14.202], [2.427, 6.19, 14.451]]}, "notes_on_the_results": {"known_limit": "Where our DFT code holds a lanthanide's 4f shell in the core, it uses pslibrary's PAW files with an added f projector. That projector was set by agreement with VASP, so a repeat in VASP isn't wholly independent. "}, "run_times": ["melt and quench of 2 cells with the learned potential PET-MAD, 64 runs (164 atoms): 2,217 to 6,336 s each on 4 vCPUs (AMD EPYC, Intel Xeon).", "r²SCAN relaxation in our DFT code, 128 runs (164 atoms): 153 to 1,060 s each on 16 vCPUs (AMD EPYC, Intel Xeon).", "HSE06 single point in our DFT code, 4 runs (164 atoms): 430 to 1,171 s each on 16 vCPUs (AMD EPYC, Intel Xeon)."]}